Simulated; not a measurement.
{"formula": "NaBiSe2", "space_group": "R-3m", "property": "band gap", "method": {"name": "HSE06, without phonons or spin–orbit coupling, but for the values that name the coupling", "program": "dft", "known_error": "In our tests on 56 compounds of Tl, Pb or Bi, HSE06 without spin–orbit coupling missed the measured gap by 0.5 eV on average, and was usually too wide."}, "notes": ["HSE06's band edges were sought on its k-mesh, at points where the ground state's bands lie at or near their edges, and where its own levels pointed to a narrower gap. So a place that symmetry doesn't fix is usually taken from those bands, and is only rough.", "The change that spin–orbit coupling makes to the gap is from HSE06 made self-consistent with it.", "In our tests on 16 gaps under 4 eV, HSE06 with the coupling was 0.2 eV narrower than measured on average, and it can be 1 eV narrower in an ionic crystal.", "Coordinates of k are in the reciprocal axes of the conventional cell."], "caution": "The crystal's structure or ground state is in some doubt; see the notes after the results.", "values": {"band_gap_eV": 1.7, "gap_type": "indirect", "valence_top_at": "near k = (0.08, 0.04, 1.48)", "conduction_bottom_at": "zone-boundary point k = (0, 0, 1.5)", "least_direct_gap_eV": 1.83, "least_direct_gap_at": "zone-boundary point k = (0, 0, 1.5)", "band_gap_with_spin_orbit_eV": 1.08, "least_direct_gap_with_spin_orbit_eV": 1.17}, "structure": {"cell": {"a": 4.177, "c": 20.964}, "sites": [["Na", "3a", 0, 0, 0], ["Bi", "3b", 0, 0, 0.5], ["Se", "6c", 0, 0, 0.2475]], "relaxed_in": "r²SCAN+rVV10", "starting_structure": "a calculated one from the Materials Project"}, "ground_state": {"method": "r²SCAN+rVV10", "program": "dft", "energy_above_hull_meV_per_atom": 0, "band_gap_eV": 1.46, "band_gap_with_spin_orbit_eV": 0.88, "magnetic_order": "none"}, "notes_on_the_results": {"notes": ["At their nearest, the two edges' k-points lie 0.19 Å⁻¹ apart.", "The remaining notes are on the crystal's structure and ground state.", "Learned potentials relaxed some other structures of this formula and put them higher, and DFT didn't calculate them, so one may still be lower."]}, "run_times": {"this_property": ["HSE06 single point with band energies, 2 runs (4 atoms): 6 s (32 k-points, bands at 2 k-points) and 19 s (196 k-points, bands at 1 k-point) on 16 vCPUs (Intel Xeon).", "HSE06+SOC single point with band energies (4 atoms, 32 k-points, bands at 2 k-points): 23 s on 16 vCPUs (AMD EPYC).", "Together these used 13 vCPU-minutes."]}}